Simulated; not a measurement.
{"formula": "ScAuGe", "space_group": "F-43m", "property": "dielectric response", "method": {"name": "r²SCAN perturbation theory, at 0 K", "program": "dft"}, "notes": ["In our tests on crystals that have gaps under 1.5 eV and no Pb or Bi, the electronic permittivity was up to 40% off.", "The indices and the reflectance, at normal incidence, hold well below the gap and above the vibrations, and the polarisability is by Clausius and Mossotti's relation.", "The listed frequencies are harmonic, at Γ and transverse, with each degenerate set given once. Stability away from Γ wasn't calculated.", "The static permittivity is for a cell that keeps its shape, so it leaves out any part from a piezoelectric strain.", "The values leave out spin–orbit coupling.", "The remaining notes are on the crystal's structure and ground state.", "In an intermetallic compound, boride, carbide or silicide of a transition metal, the gap in r²SCAN can be too wide as well as too narrow.", "With spin–orbit coupling a gap in r²SCAN is usually too narrow, so it needn't be nearer the real one than the gap without."], "caution": "Some of these results are doubtful; see the notes after them.", "values": {"static_permittivity": 20.7, "electronic_permittivity": 19.4, "ionic_permittivity": 1.21, "refractive_index": 4.41, "principal_refractive_indices": [4.41, 4.41, 4.41], "birefringence": 0.0, "reflectance_below_the_gap": 0.397, "electronic_polarisability_Å3_per_formula_unit": 12.4, "static_permittivity_tensor": [[20.7, 0, 0], [0, 20.7, 0], [0, 0, 20.7]], "electronic_permittivity_tensor": [[19.4, 0, 0], [0, 19.4, 0], [0, 0, 19.4]], "born_charges_e": [{"site": "Sc", "mean": 1.56}, {"site": "Au", "mean": -1.73}, {"site": "Ge", "mean": 0.18}], "infrared_active_frequencies_cm-1": [164, 228], "permittivity_that_each_adds": [0.24, 0.96], "other_optical_frequencies_cm-1": [], "highest_polar_longitudinal_frequency_cm-1": 234}, "structure": {"cell": {"a": 6.234}, "sites": [["Sc", "4a", 0, 0, 0], ["Au", "4c", 0.25, 0.25, 0.25], ["Ge", "4b", 0.5, 0.5, 0.5]], "relaxed_in": "r²SCAN", "starting_structure": "a calculated one from the Materials Project"}, "ground_state": {"method": "r²SCAN", "program": "dft", "energy_above_hull_meV_per_atom": 11, "magnetic_order": "none"}, "notes_on_the_results": {"notes": ["The k-mesh may be coarse for the vibrations. It wasn't refined further, since a small error in their forces would change the static permittivity by under 4%.", "The least direct gap is only 0.99 eV in r²SCAN, whose gaps are usually too narrow, so the electronic permittivity and the figures that grow with it may be too large. In our tests r²SCAN's ε∞ was 7% above measurement in GaAs, but 29% in Cu₂O, whose band edge has d states.", "Of the 1.21 that the ions add to the mean permittivity, 0.96 comes from the vibration at 228 cm⁻¹ (kinetic energy 86% Sc) and 0.24 from that at 164 cm⁻¹ (72% Ge and 28% Au). The polar vibrations' mean frequency, weighted by what each adds and taken over inverse squares, is 209 cm⁻¹.", "The lowest optical vibration's kinetic energy is 72% Ge and 28% Au, and the highest one's 86% Sc.", "The remaining notes are on the crystal's structure and ground state.", "The crystal lies 11 meV per atom above another structure of this formula, a measured one (COD 1510169) in space group P6_3mc."], "on_the_method": {"known_error": "In our tests against measurements, in r²SCAN, electronic permittivities over 5, in transition metals' compounds, were typically 16% too high (12 crystals), and static ones from 20 to 40 were 16% off (20, mostly measured at room temperature)."}}, "run_times": {"this_property": ["r²SCAN DFPT Γ-point phonons, permittivity and Born charges with their ground state (3 atoms, 7×7×7 k-mesh, further k-points of its own for the field's response): 36 s on 4 vCPUs (Intel Xeon)."]}}